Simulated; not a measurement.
{"material": "amorphous SiO₂/largely crystalline HfO₂ with an oxide layer of 50% Cs and 50% Tl", "family": "dipole layers between amorphous silica and largely crystalline hafnia", "design": {"dopant": "Tl", "codopant": "Cs", "share": 50}, "added_cations_1e14_per_cm2": {"Cs": 3.63, "Tl": 3.63}, "method": "Learned potentials made this structure. NEP89 quenched the two films, and PET-MAD relaxed them, and then, with every mass set to 25 u, melted the middle of the stack at 5000 K, held it at 3200 K for 4.5 ps, cooled it to 1400 K in 9 ps and then to 100 K, and relaxed it. r²SCAN at 500 eV (PAW, Γ point, dipole correction) then relaxed it for up to 12 steps, towards 0.12 eV/Å. Atoms tagged 0 stayed where the potentials put them, and those tagged 2 moved as one body. The undoped stacks' and crystalline oxides' values were calculated beforehand in the DFT code, with the same PAW files. A threshold shift is the vacuum step of a blank, which is the same stack with a layer of HfO₂, less this stack's.", "check_against_measurements": "This method missed its check: for six elements, differences between mean shifts were 0.32 V off, where 0.25 was allowed and predicting no change gives 0.44. That supports a large change's direction, and not its size. The other quantities are unchecked. No measured shift was compared for Cs. No measured shift was compared for Tl.", "limits": "There is no silicon channel, gate metal or fixed charge, and the layer was put at the interface by hand. The potentials have no explicit long-range electrostatics. PET-MAD's energies favour large dipoles more than r²SCAN's do, so it probably exaggerates differences between layers. The slab's free faces can set its gap. The melt's height is fixed by an assumed volume for each oxide, which the added thickness mostly repeats.", "note": "This is one small glass. Its step scatters from glass to glass by 0.6 to 1.2 V, depending on the layer, so only the mean of many is a prediction. A state's shares are as the DFT code divides it among the atoms, and another division would give other shares.", "zero_of_the_shifts": "The blank only adds HfO₂ to HfO₂, which should shift nothing, yet its vacuum step lies 0.26 ± 0.05 V from that of the stack with no layer, for an unknown cause. So the zero of these shifts is unsure by about that much, and those from the blank were mostly more negative than the measured ones.", "threshold_shift_of_all_cells_V": {"mean": -1.722, "standard_error": 0.103, "cells": 122, "mean_from_the_stack_with_no_layer": -1.457}, "r2SCAN": {"vacuum_step_hafnia_less_silica_eV": -0.629, "slab_gap_eV": 3.981, "highest_filled_state_shares": {"Si": 0.03, "O": 0.65, "Hf": 0.01, "Cs": 0.01, "Tl": 0.3}, "lowest_empty_state_shares": {"Si": 0.01, "O": 0.3, "Hf": 0.05, "Cs": 0.12, "Tl": 0.52}, "threshold_shift_V": -1.513, "largest_force_left_eV_per_angstrom": 0.117, "dopants": {"Cs": {"effective_coordination_number": 6.26, "oxygen_bond_angstrom": 3.141, "share_of_its_oxygens_on_Si": 0.56, "share_of_its_oxygens_on_Hf": 0.6}, "Tl": {"effective_coordination_number": 2.37, "oxygen_bond_angstrom": 2.458, "share_of_its_oxygens_on_Si": 0.33, "share_of_its_oxygens_on_Hf": 0.67}}, "Si_O_Si_bridges": 44, "oxygens_on_one_Si": 8, "O_O_bonds": 0}, "structure_from_the_learned_potentials": {"cell_angstrom": [10.5, 10.5, 30.0], "elements": "Si Si O O O Si O Si Si O O Si O O Si O O O O O O Si O O Si Si Si Si O O O Si O O O O Si O Si O O O O O Si O O O Si O O Si O Si O O Si O O O Si O Si O O O O O Si O Si O Hf O Hf O O O O O O O O O Hf Hf Hf Hf O O O O O O O Hf Hf Hf O O O O O Hf Hf O O O O Hf O Hf O O O Hf O Hf Hf O Hf O O Hf O O O O Hf Hf Hf O Hf O O O O O Hf O Hf O O O O O O Cs Cs O Cs Tl Tl Tl Cs Tl", "tags": "110100111011100001001011010000100110001000000011011111000101111100111011111111111121212121222112112221222221222212122122121212212121112121111222111111111111", "positions_angstrom": [[7.037, 6.786, 12.069], [5.675, 7.479, 9.64], [6.332, 1.3, 5.317], [2.075, 5.238, 9.969], [5.314, 8.679, 8.524], [4.929, 1.329, 6.17], [3.277, 1.582, 11.915], [8.625, 4.687, 10.471], [0.832, 8.716, 11.732], [9.841, 3.925, 7.044], [6.178, 0.339, 13.574], [7.694, 0.329, 12.939], [0.23, 1.806, 11.625], [1.359, 10.039, 5.563], [8.41, 9.022, 7.511], [3.289, 8.158, 5.744], [5.456, 6.79, 6.54], [9.915, 5.612, 10.16], [3.045, 9.826, 7.756], [9.927, 9.384, 7.082], [4.424, 6.534, 10.108], [8.284, 3.799, 7.505], [1.692, 0.74, 9.83], [0.329, 8.378, 13.263], [10.483, 0.13, 6.209], [9.261, 8.278, 13.731], [7.74, 1.018, 6.091], [6.879, 6.454, 7.235], [4.402, 2.863, 6.251], [0.426, 1.409, 7.079], [9.464, 0.937, 9.552], [3.821, 6.833, 6.523], [3.861, 0.31, 5.48], [7.392, 5.488, 11.182], [0.022, 2.972, 13.946], [8.003, 7.577, 6.906], [0.567, 2.962, 7.47], [3.082, 6.84, 8.001], [0.366, 1.635, 10.014], [7.867, 2.301, 7.078], [8.279, 9.181, 9.103], [9.19, 0.723, 5.337], [6.716, 6.516, 8.854], [3.444, 5.372, 5.896], [4.472, 10.071, 8.53], [1.948, 3.514, 6.896], [8.671, 9.8, 13.721], [4.145, 10.437, 10.076], [2.856, 9.693, 6.126], [6.108, 6.364, 13.339], [4.809, 0.275, 16.0], [3.346, 5.768, 9.17], [6.339, 7.884, 11.071], [9.719, 2.599, 12.638], [8.104, 3.951, 9.097], [0.556, 2.949, 9.088], [3.469, 4.04, 6.846], [10.052, 9.44, 11.071], [7.447, 10.14, 6.873], [8.368, 1.77, 13.146], [5.42, 9.964, 14.75], [2.139, 9.666, 11.829], [0.867, 5.816, 10.925], [0.894, 5.217, 12.375], [3.98, 4.497, 8.351], [5.157, 0.792, 7.704], [1.178, 7.421, 10.884], [7.666, 10.498, 11.338], [2.818, 0.399, 10.965], [7.414, 4.981, 6.81], [8.846, 10.124, 10.27], [8.424, 7.394, 12.656], [5.252, 10.365, 18.07], [9.688, 9.532, 17.192], [7.747, 7.008, 20.514], [4.417, 1.679, 18.457], [6.923, 5.603, 19.243], [7.472, 2.493, 18.753], [9.367, 5.704, 20.393], [3.54, 10.198, 19.859], [2.354, 7.932, 21.105], [9.233, 0.344, 19.934], [2.43, 9.601, 24.675], [6.074, 8.081, 21.066], [2.428, 2.917, 23.149], [5.383, 7.19, 14.997], [5.927, 8.166, 23.155], [8.516, 4.173, 19.272], [4.178, 6.763, 22.669], [2.922, 2.826, 20.898], [9.43, 9.598, 24.679], [7.678, 9.285, 22.862], [2.427, 1.541, 24.622], [9.445, 8.13, 21.02], [4.351, 8.81, 14.303], [4.18, 0.252, 24.246], [0.705, 6.681, 20.569], [7.695, 1.465, 20.472], [2.428, 6.792, 24.624], [0.678, 9.285, 22.859], [0.681, 6.764, 22.668], [8.134, 8.004, 18.738], [0.678, 4.035, 22.856], [5.928, 2.918, 23.149], [7.679, 0.251, 24.248], [2.426, 4.35, 24.676], [7.677, 6.765, 22.668], [0.743, 7.848, 18.989], [4.177, 1.514, 22.665], [7.679, 5.501, 24.248], [0.681, 1.513, 22.663], [9.429, 2.917, 23.149], [6.076, 0.239, 20.007], [5.93, 4.346, 24.678], [4.317, 6.483, 19.87], [4.178, 5.501, 24.25], [7.68, 1.513, 22.664], [5.24, 6.278, 18.044], [0.679, 5.501, 24.247], [9.429, 6.788, 24.622], [4.17, 8.401, 20.421], [4.179, 4.035, 22.861], [1.849, 5.177, 20.004], [9.429, 8.167, 23.153], [4.328, 4.451, 18.472], [4.182, 9.288, 22.858], [9.428, 1.537, 24.618], [7.077, 10.21, 17.398], [2.43, 8.168, 23.152], [4.384, 1.438, 20.497], [0.679, 0.252, 24.245], [9.649, 4.14, 17.778], [3.671, 4.631, 20.3], [6.7, 6.799, 16.602], [5.928, 9.595, 24.683], [5.861, 2.762, 21.033], [9.429, 4.348, 24.676], [4.196, 6.291, 16.279], [7.974, 8.531, 16.72], [4.869, 8.369, 18.354], [9.751, 9.142, 19.136], [5.93, 1.535, 24.616], [7.679, 4.035, 22.859], [5.926, 6.786, 24.624], [9.069, 2.972, 20.863], [8.985, 3.646, 11.641], [6.592, 8.885, 15.194], [1.209, 6.085, 16.675], [8.483, 4.757, 14.956], [9.141, 7.683, 15.209], [0.995, 2.028, 19.058], [2.293, 3.826, 13.508], [5.256, 2.576, 11.031], [5.434, 3.021, 16.829], [1.72, 0.3, 14.683], [8.711, 1.567, 16.717]]}, "structure_after_r2SCAN": {"cell_angstrom": [10.5, 10.5, 30.0], "elements": "Si Si O O O Si O Si Si O O Si O O Si O O O O O O Si O O Si Si Si Si O O O Si O O O O Si O Si O O O O O Si O O O Si O O Si O Si O O Si O O O Si O Si O O O O O Si O Si O Hf O Hf O O O O O O O O O Hf Hf Hf Hf O O O O O O O Hf Hf Hf O O O O O Hf Hf O O O O Hf O Hf O O O Hf O Hf Hf O Hf O O Hf O O O O Hf Hf Hf O Hf O O O O O Hf O Hf O O O O O O Cs Cs O Cs Tl Tl Tl Cs Tl", "tags": "110100111011100001001011010000100110001000000011011111000101111100111011111111111121212121222112112221222221222212122122121212212121112121111222111111111111", "positions_angstrom": [[7.134, 6.842, 12.032], [5.683, 7.487, 9.639], [6.332, 1.3, 5.317], [2.111, 5.215, 9.99], [5.314, 8.679, 8.524], [4.929, 1.329, 6.17], [3.313, 1.607, 11.924], [8.688, 4.715, 10.428], [0.923, 8.742, 11.638], [9.841, 3.925, 7.044], [6.282, 0.467, 13.473], [7.812, 0.427, 12.891], [0.264, 1.757, 11.586], [1.359, 10.039, 5.563], [8.41, 9.022, 7.511], [3.289, 8.158, 5.744], [5.456, 6.79, 6.54], [9.958, 5.651, 10.063], [3.045, 9.826, 7.756], [9.927, 9.384, 7.082], [4.438, 6.537, 10.109], [8.284, 3.799, 7.505], [1.777, 0.785, 9.794], [0.445, 8.413, 13.168], [10.483, 0.13, 6.209], [9.38, 8.371, 13.633], [7.74, 1.018, 6.091], [6.879, 6.454, 7.235], [4.402, 2.863, 6.251], [0.426, 1.409, 7.079], [9.53, 0.919, 9.468], [3.821, 6.833, 6.523], [3.861, 0.31, 5.48], [7.492, 5.529, 11.174], [0.192, 3.013, 13.856], [8.003, 7.577, 6.906], [0.567, 2.962, 7.47], [3.082, 6.84, 8.001], [0.412, 1.616, 9.978], [7.867, 2.301, 7.078], [8.279, 9.181, 9.103], [9.19, 0.723, 5.337], [6.716, 6.516, 8.854], [3.444, 5.372, 5.896], [4.472, 10.071, 8.53], [1.948, 3.514, 6.896], [8.81, 9.9, 13.642], [4.21, 10.472, 10.072], [2.856, 9.693, 6.126], [6.244, 6.426, 13.32], [4.959, 0.461, 15.908], [3.36, 5.769, 9.171], [6.374, 7.91, 11.047], [9.828, 2.64, 12.588], [8.104, 3.951, 9.097], [0.556, 2.949, 9.088], [3.469, 4.04, 6.846], [10.133, 9.456, 10.992], [7.447, 10.14, 6.873], [8.468, 1.868, 13.131], [5.545, 10.11, 14.678], [2.227, 9.682, 11.764], [0.884, 5.872, 10.866], [0.85, 5.355, 12.352], [3.98, 4.497, 8.351], [5.157, 0.792, 7.704], [1.252, 7.46, 10.761], [7.767, 10.575, 11.3], [2.886, 0.44, 10.943], [7.414, 4.981, 6.81], [8.906, 10.137, 10.225], [8.52, 7.503, 12.564], [5.547, 10.652, 17.933], [9.986, 9.743, 16.954], [8.17, 7.352, 20.38], [4.756, 1.985, 18.305], [7.348, 5.933, 19.154], [7.867, 2.889, 18.614], [9.804, 6.071, 20.26], [4.001, 10.514, 19.699], [2.769, 8.289, 20.952], [9.643, 0.731, 19.604], [2.862, 9.943, 24.522], [6.512, 8.441, 20.926], [2.86, 3.259, 22.997], [5.591, 7.349, 14.955], [6.36, 8.508, 23.002], [8.96, 4.544, 19.143], [4.61, 7.105, 22.516], [3.322, 3.134, 20.772], [9.862, 9.939, 24.527], [8.11, 9.627, 22.71], [2.86, 1.883, 24.469], [9.86, 8.518, 20.843], [4.494, 8.936, 14.255], [4.612, 0.594, 24.094], [1.138, 7.055, 20.412], [8.125, 1.818, 20.299], [2.861, 7.134, 24.472], [1.11, 9.626, 22.707], [1.113, 7.106, 22.516], [8.476, 8.339, 18.595], [1.11, 4.377, 22.704], [6.36, 3.26, 22.997], [8.111, 0.592, 24.095], [2.858, 4.692, 24.523], [8.109, 7.107, 22.516], [1.145, 8.198, 18.804], [4.609, 1.856, 22.513], [8.111, 5.843, 24.096], [1.113, 1.855, 22.511], [9.861, 3.259, 22.996], [6.506, 0.609, 19.818], [6.362, 4.688, 24.526], [4.76, 6.782, 19.82], [4.61, 5.843, 24.098], [8.112, 1.855, 22.512], [5.6, 6.537, 17.989], [1.111, 5.842, 24.095], [9.861, 7.13, 24.47], [4.604, 8.711, 20.298], [4.611, 4.377, 22.709], [2.291, 5.537, 19.945], [9.861, 8.509, 23.001], [4.76, 4.716, 18.472], [4.614, 9.629, 22.706], [9.861, 1.879, 24.465], [7.361, 10.525, 17.187], [2.862, 8.51, 23.0], [4.814, 1.772, 20.354], [1.112, 0.594, 24.093], [10.072, 4.545, 17.636], [4.098, 4.956, 20.293], [6.983, 7.011, 16.499], [6.36, 9.937, 24.531], [6.281, 3.102, 20.889], [9.861, 4.69, 24.524], [4.446, 6.514, 16.283], [8.216, 8.792, 16.603], [5.244, 8.644, 18.247], [10.124, 9.462, 18.922], [6.362, 1.877, 24.464], [8.111, 4.377, 22.707], [6.358, 7.128, 24.472], [9.506, 3.31, 20.712], [9.119, 3.677, 11.569], [6.747, 9.072, 15.119], [1.461, 6.542, 16.424], [8.773, 4.932, 14.869], [9.299, 7.803, 15.115], [1.457, 2.48, 18.816], [2.368, 3.965, 13.37], [5.402, 2.537, 11.277], [5.856, 3.325, 16.806], [1.878, 0.362, 14.634], [9.081, 1.787, 16.644]]}, "run_times": ["melt and quench of 2 cells with the learned potential PET-MAD, 64 runs (156 atoms): 1,880 to 4,487 s each on 4 vCPUs (AMD EPYC, Intel Xeon).", "r²SCAN relaxation, 124 runs (156 atoms): 123 to 1,184 s each on 16 vCPUs (AMD EPYC, Intel Xeon).", "HSE06 single point, 4 runs (156 atoms): 455 to 1,571 s each on 16 vCPUs (AMD EPYC, Intel Xeon)."]}